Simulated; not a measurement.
{"material": "amorphous SiO₂/largely crystalline HfO₂ with an oxide layer of 75% W and 25% Y", "family": "dipole layers between amorphous silica and largely crystalline hafnia", "design": {"dopant": "Y", "codopant": "W", "share": 75}, "added_cations_1e14_per_cm2": {"W": 5.44, "Y": 1.81}, "method": "Learned potentials made this structure. NEP89 quenched the two films, and PET-MAD relaxed them, and then, with every mass set to 25 u, melted the middle of the stack at 5000 K, held it at 3200 K for 4.5 ps, cooled it to 1400 K in 9 ps and then to 100 K, and relaxed it. r²SCAN at 500 eV (PAW, Γ point, dipole correction) then relaxed it for up to 12 steps, towards 0.12 eV/Å. Atoms tagged 0 stayed where the potentials put them, and those tagged 2 moved as one body. The undoped stacks' and crystalline oxides' values were calculated beforehand in the DFT code, with the same PAW files. A threshold shift is the vacuum step of a blank, which is the same stack with a layer of HfO₂, less this stack's.", "check_against_measurements": "This method missed its check: for six elements, differences between mean shifts were 0.32 V off, where 0.25 was allowed and predicting no change gives 0.44. That supports a large change's direction, and not its size. The other quantities are unchecked. No measured shift was compared for W. Measured with Y alone, in other stacks: −0.14 V for 0.1 nm of its oxide, and −0.22 V for 0.7 nm (Zheng et al., IEEE Transactions on Electron Devices, 2022).", "limits": "There is no silicon channel, gate metal or fixed charge, and the layer was put at the interface by hand. The potentials have no explicit long-range electrostatics. PET-MAD's energies favour large dipoles more than r²SCAN's do, so it probably exaggerates differences between layers. The slab's free faces can set its gap. The melt's height is fixed by an assumed volume for each oxide, which the added thickness mostly repeats.", "note": "This is one small glass. Its step scatters from glass to glass by 0.6 to 1.2 V, depending on the layer, so only the mean of many is a prediction. A state's shares are as the DFT code divides it among the atoms, and another division would give other shares.", "zero_of_the_shifts": "The blank only adds HfO₂ to HfO₂, which should shift nothing, yet its vacuum step lies 0.26 ± 0.05 V from that of the stack with no layer, for an unknown cause. So the zero of these shifts is unsure by about that much, and those from the blank were mostly more negative than the measured ones. This layer's mean shift is negative from the blank and positive from the stack with no layer, so the calculation doesn't show which way it moves a threshold.", "threshold_shift_of_all_cells_V": {"mean": -0.235, "standard_error": 0.076, "cells": 127, "mean_from_the_stack_with_no_layer": 0.027}, "r2SCAN": {"vacuum_step_hafnia_less_silica_eV": -0.385, "slab_gap_eV": 2.809, "highest_filled_state_shares": {"Si": 0.0, "O": 0.95, "Hf": 0.05, "W": 0.0, "Y": 0.0}, "lowest_empty_state_shares": {"Si": 0.01, "O": 0.4, "Hf": 0.04, "W": 0.55, "Y": 0.0}, "threshold_shift_V": -1.088, "largest_force_left_eV_per_angstrom": 0.083, "dopants": {"W": {"effective_coordination_number": 4.33, "oxygen_bond_angstrom": 1.823, "share_of_its_oxygens_on_Si": 0.15, "share_of_its_oxygens_on_Hf": 0.52}, "Y": {"effective_coordination_number": 6.24, "oxygen_bond_angstrom": 2.32, "share_of_its_oxygens_on_Si": 0.27, "share_of_its_oxygens_on_Hf": 0.18}}, "Si_O_Si_bridges": 44, "oxygens_on_one_Si": 7, "O_O_bonds": 0}, "structure_from_the_learned_potentials": {"cell_angstrom": [10.5, 10.5, 30.0], "elements": "Si Si O O O O O Si O O Si O O O Si O O O Si O O Si Si O O O O Si O O O O Si O Si O Si O Si O O O O O Si O Si Si Si O O Si Si O O O O O O Si O O O O O Si O Si Si O Si O O O O Hf O Hf Hf Hf O O O O O O Hf Hf Hf O O O Hf Hf Hf O O O O O Hf O O O O Hf Hf O O Hf O Hf O O O Hf Hf O O O Hf Hf O O Hf O Hf Hf O Hf O Hf O O O O O O O O O O O O O W W O O O Y O O W O O O O O W O O O Y O O W O W O O O O", "tags": "00011101010000001100100100011011000111101101111110000000010110110001011022212212211211211212211211212222111122221212121212111122212211111111222211111111111111111111111111111", "positions_angstrom": [[7.484, 8.54, 5.996], [7.099, 0.85, 5.985], [1.597, 6.34, 5.654], [5.803, 1.495, 11.673], [2.569, 7.475, 15.099], [7.634, 2.672, 10.467], [4.735, 9.194, 8.663], [1.39, 8.895, 11.046], [6.748, 2.186, 5.119], [9.472, 4.26, 9.643], [2.865, 2.581, 6.122], [6.34, 3.605, 7.229], [8.898, 7.745, 6.043], [1.711, 3.65, 5.685], [1.023, 4.974, 6.296], [5.766, 0.5, 6.885], [1.506, 3.262, 9.843], [5.236, 4.471, 11.92], [5.43, 6.338, 5.76], [4.28, 2.982, 5.481], [6.696, 4.831, 9.583], [6.027, 9.98, 8.135], [9.657, 0.68, 7.815], [8.244, 5.205, 11.603], [5.428, 6.012, 7.375], [2.886, 7.628, 7.611], [1.308, 4.886, 7.898], [3.625, 4.414, 11.191], [8.889, 7.344, 12.851], [9.919, 5.189, 6.104], [6.62, 0.349, 9.396], [6.415, 6.923, 11.912], [6.574, 5.019, 8.012], [10.076, 2.051, 8.61], [5.82, 3.424, 5.688], [10.18, 2.231, 11.241], [7.084, 1.169, 10.711], [8.343, 0.343, 11.346], [8.047, 6.878, 11.587], [6.456, 7.503, 5.33], [3.535, 2.869, 11.756], [8.408, 7.539, 10.101], [7.07, 8.876, 7.545], [2.753, 5.564, 11.856], [8.005, 4.232, 10.345], [4.387, 6.371, 13.581], [5.774, 5.82, 12.933], [5.014, 2.682, 12.449], [9.868, 0.741, 11.776], [3.097, 2.569, 7.721], [2.08, 8.963, 5.525], [1.762, 10.338, 6.355], [2.645, 7.499, 6.006], [8.332, 1.097, 7.005], [2.472, 10.2, 7.799], [7.482, 9.965, 5.185], [10.321, 6.966, 8.055], [2.66, 8.978, 10.066], [4.007, 6.961, 5.317], [9.726, 8.08, 9.23], [8.053, 7.355, 16.143], [2.395, 1.121, 5.601], [9.567, 9.698, 8.731], [3.622, 4.502, 9.554], [0.201, 0.15, 6.685], [9.241, 6.435, 6.933], [7.943, 5.784, 7.625], [10.433, 2.978, 9.857], [3.154, 8.936, 8.533], [0.381, 7.88, 10.348], [2.416, 3.835, 8.644], [5.884, 4.93, 5.032], [5.577, 4.168, 22.951], [5.58, 7.668, 22.944], [8.105, 0.675, 23.145], [0.529, 4.37, 20.851], [8.102, 7.673, 23.142], [4.321, 0.668, 24.528], [5.635, 7.497, 20.686], [9.571, 4.171, 24.54], [2.851, 7.665, 23.135], [4.298, 6.098, 20.97], [9.522, 5.734, 20.914], [0.33, 0.681, 22.947], [8.789, 4.808, 18.702], [6.588, 6.718, 18.698], [4.322, 4.166, 24.534], [7.98, 4.2, 20.579], [1.129, 0.768, 17.158], [5.611, 2.42, 24.908], [6.046, 0.747, 18.944], [0.326, 4.168, 22.957], [9.571, 7.671, 24.529], [1.494, 7.502, 16.959], [5.011, 4.3, 20.843], [3.171, 2.414, 24.963], [1.674, 9.123, 21.266], [1.669, 4.024, 16.297], [0.362, 9.423, 24.891], [1.513, 6.022, 21.35], [1.739, 9.419, 23.424], [0.329, 7.667, 22.947], [2.855, 0.671, 23.138], [3.172, 9.416, 24.949], [9.621, 9.393, 20.926], [0.082, 7.628, 20.792], [5.552, 0.828, 20.898], [0.052, 6.115, 16.585], [8.421, 5.926, 24.962], [9.574, 0.672, 24.532], [5.582, 0.678, 22.949], [1.735, 2.418, 23.437], [8.677, 0.982, 19.473], [5.61, 9.419, 24.896], [3.552, 3.926, 19.249], [6.987, 5.921, 23.434], [10.291, 4.258, 17.29], [8.102, 4.172, 23.154], [1.468, 2.459, 21.299], [3.172, 5.921, 24.96], [2.606, 9.2, 19.507], [6.99, 9.423, 23.432], [4.224, 2.437, 21.157], [6.843, 5.777, 21.342], [10.198, 0.79, 20.855], [6.357, 4.055, 19.449], [4.32, 7.666, 24.524], [1.734, 5.916, 23.436], [8.424, 9.422, 24.96], [2.731, 2.065, 19.791], [0.361, 5.923, 24.908], [6.987, 2.422, 23.439], [0.01, 8.501, 15.803], [1.068, 0.676, 19.367], [6.361, 9.436, 21.252], [7.338, 2.098, 17.1], [6.856, 2.434, 21.36], [2.102, 9.5, 17.415], [9.512, 2.894, 20.856], [10.046, 2.376, 16.71], [8.423, 2.421, 24.968], [5.61, 5.92, 24.9], [0.363, 2.418, 24.911], [2.851, 4.167, 23.151], [1.032, 1.11, 15.244], [8.082, 6.367, 17.839], [7.6, 0.686, 18.086], [9.544, 10.499, 17.198], [4.3, 8.306, 19.504], [7.286, 9.55, 17.28], [6.546, 3.544, 15.516], [2.039, 8.293, 12.44], [8.308, 9.8, 14.644], [3.054, 4.22, 17.428], [4.562, 4.012, 16.552], [8.271, 4.894, 16.358], [8.183, 2.18, 14.754], [2.584, 2.093, 17.717], [9.984, 0.912, 13.352], [9.955, 2.134, 14.758], [5.265, 2.71, 13.981], [2.872, 6.02, 17.484], [3.7, 0.342, 20.036], [9.204, 5.947, 14.465], [0.973, 4.052, 18.887], [0.952, 6.032, 13.692], [8.825, 9.119, 16.102], [6.818, 5.266, 14.024], [2.485, 6.811, 13.428], [0.568, 10.254, 11.309], [1.21, 7.688, 19.027], [9.143, 7.483, 18.669], [10.254, 3.792, 14.272]]}, "structure_after_r2SCAN": {"cell_angstrom": [10.5, 10.5, 30.0], "elements": "Si Si O O O O O Si O O Si O O O Si O O O Si O O Si Si O O O O Si O O O O Si O Si O Si O Si O O O O O Si O Si Si Si O O Si Si O O O O O O Si O O O O O Si O Si Si O Si O O O O Hf O Hf Hf Hf O O O O O O Hf Hf Hf O O O Hf Hf Hf O O O O O Hf O O O O Hf Hf O O Hf O Hf O O O Hf Hf O O O Hf Hf O O Hf O Hf Hf O Hf O Hf O O O O O O O O O O O O O W W O O O Y O O W O O O O O W O O O Y O O W O W O O O O", "tags": "00011101010000001100100100011011000111101101111110000000010110110001011022212212211211211212211211212222111122221212121212111122212211111111222211111111111111111111111111111", "positions_angstrom": [[7.484, 8.54, 5.996], [7.099, 0.85, 5.985], [1.597, 6.34, 5.654], [5.823, 1.528, 11.665], [2.444, 7.403, 15.108], [7.647, 2.662, 10.403], [4.735, 9.194, 8.663], [1.381, 8.897, 11.062], [6.748, 2.186, 5.119], [9.482, 4.267, 9.639], [2.865, 2.581, 6.122], [6.34, 3.605, 7.229], [8.898, 7.745, 6.043], [1.711, 3.65, 5.685], [1.023, 4.974, 6.296], [5.766, 0.5, 6.885], [1.507, 3.245, 9.829], [5.197, 4.462, 11.912], [5.43, 6.338, 5.76], [4.28, 2.982, 5.481], [6.695, 4.832, 9.577], [6.027, 9.98, 8.135], [9.657, 0.68, 7.815], [8.224, 5.179, 11.6], [5.428, 6.012, 7.375], [2.886, 7.628, 7.611], [1.308, 4.886, 7.898], [3.595, 4.407, 11.174], [8.855, 7.317, 12.842], [9.919, 5.189, 6.104], [6.609, 0.351, 9.387], [6.387, 6.895, 11.891], [6.574, 5.019, 8.012], [10.076, 2.051, 8.61], [5.82, 3.424, 5.688], [10.181, 2.237, 11.245], [7.084, 1.175, 10.696], [8.348, 0.345, 11.304], [8.021, 6.853, 11.58], [6.456, 7.503, 5.33], [3.514, 2.85, 11.704], [8.398, 7.516, 10.092], [7.07, 8.876, 7.545], [2.71, 5.542, 11.827], [8.008, 4.225, 10.33], [4.335, 6.382, 13.552], [5.723, 5.813, 12.923], [4.975, 2.681, 12.432], [9.859, 0.749, 11.783], [3.097, 2.569, 7.721], [2.08, 8.963, 5.525], [1.762, 10.338, 6.355], [2.645, 7.499, 6.006], [8.332, 1.097, 7.005], [2.472, 10.2, 7.799], [7.482, 9.965, 5.185], [10.321, 6.966, 8.055], [2.641, 8.973, 10.06], [4.007, 6.961, 5.317], [9.714, 8.078, 9.235], [7.867, 7.302, 16.083], [2.395, 1.121, 5.601], [9.557, 9.694, 8.723], [3.621, 4.506, 9.534], [0.201, 0.15, 6.685], [9.241, 6.435, 6.933], [7.943, 5.784, 7.625], [10.432, 2.978, 9.86], [3.154, 8.936, 8.533], [0.363, 7.897, 10.353], [2.414, 3.834, 8.643], [5.884, 4.93, 5.032], [5.34, 4.109, 22.981], [5.342, 7.61, 22.974], [7.868, 0.616, 23.175], [0.316, 4.322, 20.879], [7.865, 7.614, 23.172], [4.084, 0.609, 24.558], [5.401, 7.432, 20.745], [9.333, 4.112, 24.57], [2.614, 7.606, 23.165], [4.077, 6.029, 21.028], [9.314, 5.697, 20.883], [0.093, 0.622, 22.977], [8.553, 4.819, 18.685], [6.374, 6.689, 18.653], [4.085, 4.107, 24.564], [7.758, 4.158, 20.567], [0.935, 0.711, 17.192], [5.373, 2.361, 24.938], [5.95, 0.566, 18.996], [0.089, 4.11, 22.987], [9.334, 7.612, 24.559], [1.33, 7.459, 16.991], [4.783, 4.232, 20.877], [2.934, 2.355, 24.993], [1.484, 9.065, 21.292], [1.496, 3.971, 16.313], [0.125, 9.364, 24.921], [1.289, 5.968, 21.376], [1.502, 9.36, 23.454], [0.091, 7.608, 22.976], [2.618, 0.612, 23.168], [2.935, 9.357, 24.979], [9.428, 9.352, 20.946], [-0.114, 7.583, 20.828], [5.348, 0.763, 20.924], [-0.078, 6.069, 16.535], [8.184, 5.867, 24.992], [9.337, 0.613, 24.562], [5.344, 0.62, 22.979], [1.498, 2.36, 23.467], [8.564, 0.928, 19.406], [5.373, 9.36, 24.926], [3.326, 3.877, 19.293], [6.75, 5.862, 23.463], [10.112, 4.237, 17.294], [7.865, 4.113, 23.184], [1.239, 2.394, 21.317], [2.935, 5.862, 24.99], [2.403, 9.155, 19.531], [6.752, 9.364, 23.462], [4.003, 2.363, 21.191], [6.623, 5.721, 21.358], [9.997, 0.753, 20.866], [6.126, 3.997, 19.471], [4.082, 7.607, 24.553], [1.497, 5.857, 23.466], [8.186, 9.363, 24.99], [2.526, 2.008, 19.823], [0.124, 5.864, 24.938], [6.749, 2.363, 23.469], [-0.156, 8.447, 15.813], [0.882, 0.61, 19.388], [6.139, 9.37, 21.304], [7.108, 2.117, 17.181], [6.632, 2.372, 21.376], [1.923, 9.453, 17.432], [9.285, 2.856, 20.859], [9.884, 2.345, 16.761], [8.186, 2.362, 24.997], [5.373, 5.861, 24.93], [0.125, 2.359, 24.94], [2.614, 4.108, 23.181], [0.875, 1.07, 15.284], [7.875, 6.353, 17.809], [7.446, 0.638, 18.046], [9.341, 10.471, 17.118], [4.072, 8.228, 19.552], [7.074, 9.581, 17.093], [6.4, 3.521, 15.546], [1.999, 8.28, 12.454], [8.214, 9.687, 14.504], [2.868, 4.159, 17.455], [4.379, 3.951, 16.575], [8.14, 4.846, 16.334], [8.026, 2.066, 14.834], [2.381, 2.056, 17.746], [9.888, 0.934, 13.352], [9.796, 2.087, 14.813], [5.162, 2.697, 13.971], [2.686, 5.962, 17.52], [3.531, 0.294, 19.995], [9.122, 5.914, 14.469], [0.744, 4.028, 18.907], [0.899, 5.948, 13.624], [8.643, 9.063, 16.016], [6.747, 5.228, 14.008], [2.415, 6.773, 13.434], [0.571, 10.266, 11.334], [0.996, 7.645, 19.035], [8.92, 7.509, 18.589], [10.061, 3.754, 14.328]]}, "run_times": ["melt and quench of 2 cells with the learned potential PET-MAD, 64 runs (173 atoms): 2,105 to 6,368 s each on 4 vCPUs (AMD EPYC, Intel Xeon).", "r²SCAN relaxation, 128 runs (173 atoms): 142 to 796 s each on 16 vCPUs (AMD EPYC, Intel Xeon).", "HSE06 single point, 4 runs (173 atoms): 520 to 941 s each on 16 vCPUs (AMD EPYC, Intel Xeon)."]}